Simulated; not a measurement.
{"formula": "C8H7ClO2", "space_group": "P2_1/c", "property": "effective masses", "method": {"name": "r²SCAN+rVV10 without spin–orbit coupling or phonons, as the bare bands' conductivity masses, averaged over each edge's carriers at 300 K", "program": "The DFT code and BoltzTraP2 26.3.1"}, "notes": ["A carrier's mass is the harmonic mean over directions.", "The distance to the next band is the least at one k-point, among the states within 0.1 eV of the edge.", "A density-of-states mass gives the effective density of states at 300 K, and can lie under the conductivity mass where a band isn't parabolic.", "The remaining notes are on the crystal's structure and ground state.", "In a crystal of molecules, the gap in r²SCAN+rVV10 was typically 35 to 45% narrower than by G₀W₀ in our tests."], "structure": {"cell": {"a": 8.645, "b": 5.794, "c": 15.154, "beta": 102.37}, "sites": [["C", "4e", 0.1257, 0.1107, 0.2448], ["C", "4e", 0.1576, 0.2267, 0.6839], ["C", "4e", 0.1802, 0.1481, 0.3369], ["C", "4e", 0.2438, 0.0262, 0.7119], ["C", "4e", 0.2659, 0.1536, 0.8669], ["C", "4e", 0.2718, 0.654, 0.1463], ["C", "4e", 0.2977, 0.506, 0.3046], ["C", "4e", 0.3712, 0.5782, 0.0815], ["H", "4e", 0.0571, -0.0412, 0.2203], ["H", "4e", 0.1545, 0.0218, 0.3846], ["H", "4e", 0.1604, 0.7208, 0.1059], ["H", "4e", 0.3063, 0.121, 0.9386], ["H", "4e", 0.3327, 0.697, 0.6826], ["H", "4e", 0.3651, 0.6605, 0.3274], ["H", "4e", 0.4375, 0.6677, 0.974], ["O", "4e", 0.3642, 0.7215, 0.0138], ["O", "4e", 0.4528, 0.0973, 0.5921], ["Cl", "4e", 0.083, 0.2247, 0.0692]], "relaxed_in": "r²SCAN+rVV10", "starting_structure": "a measured one from the Crystallography Open Database"}, "values": {"electron_mass_mₑ": 4.3, "electron_masses_by_direction_mₑ": {"at 3° from a": 2.9, "at 3° from the normal to the ab plane": 3.6, "along b": 14}, "electron_density_of_states_mass_mₑ": 6.7, "effective_density_of_conduction_states_at_300_K_per_cm3": 4.3e+20, "conduction_bottom_at": "Γ", "distance_to_the_next_conduction_band_eV": 0.0, "hole_mass_mₑ": 9.9, "hole_masses_by_direction_mₑ": {"along c": 4.3, "along b": 27, "normal to the bc plane": 31}, "hole_density_of_states_mass_mₑ": 7.5, "effective_density_of_valence_states_at_300_K_per_cm3": 5.2e+20, "valence_top_at": "Γ", "distance_to_the_next_valence_band_eV": 0.0}, "ground_state": {"method": "r²SCAN+rVV10", "program": "dft", "energy_above_hull_meV_per_atom": 188, "magnetic_order": "none"}, "notes_on_the_results": {"notes": ["The remaining notes are on the crystal's structure and ground state.", "Its volume ends 8% smaller than in the measured structure from which it began. The calculation leaves out thermal and zero-point expansion."], "on_the_method": {"known_error": "We have no test on crystals of molecules or on bands as narrow as its electrons' and holes', whose masses depend strongly on the functional, and whose real carriers often hop as small polarons."}}, "run_times": {"this_property": ["r²SCAN+rVV10 single point with band energies, 5 runs (72 atoms, 12 k-points): from 32 s (bands at 25 k-points) to 2.1 min (bands at 320 k-points) on 16 vCPUs (Intel Xeon), summing to 7.4 min.", "BoltzTraP2, band interpolation and Boltzmann transport (72 atoms, 16 bands, 390 irreducible k-points): 6 s on 4 vCPUs (AMD EPYC).", "Together these used 2.0 vCPU-hours."]}}